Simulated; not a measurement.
{"material": "amorphous As₃₆Ge₂₄Te₄₀", "family": "selector and phase-change alloys", "design": {"base": "As", "second": "Ge", "second_percent": 24, "third": "Te", "third_percent": 40, "fourth": null, "fourth_percent": 0}, "nominal_atomic_percent": {"As": 36.0, "Ge": 24.0, "Te": 40.0}, "method": "One cell of this glass, which learned potentials quenched from the melt and DFT then relaxed. One cell's values scatter about the glass's. The melts were cooled under a load, which was chosen to bring six trial glasses near their measured densities. So fast a quench leaves more disorder than a real glass has, and the composition may really crystallise or unmix. VASP then calculated the cells in r²SCAN+rVV10 at one k-point, without spin. A cell counts as relaxed if no force is over 0.15 eV/Å. A learned potential proposes how the ions follow a strain or a field, and directions in which it slides are pinned. That can leave one cell's modulus a fifth too high. The moduli are Voigt's averages, an upper bound. Neighbours are counted within 0.4 Å of the sum of their covalent radii but not across four-membered rings, and their means are over the atoms. The mean bond length averages each kind of bond's median. The formation energy is from the elements' crystals and molecules, whose runs had their own cutoff and k-meshes, with no correction. The electrons' responses are plain r²SCAN's. The spectrum is of independent electrons on a finer mesh, with the empty bands raised by HSE06's shift. Tauc's line is fitted where α is 100,000 to 400,000 per cm. The index is at 1550 nm, from that spectrum alone. The index leaves out the defects' absorption, below the Tauc gap or under 0.25 eV in r²SCAN. A nearly gapless cell's index can be a fifth from the others'.", "check_against_measurements": {"summary": "Against measurements on chalcogenide films and glasses, this method's mean error, and its root-mean-square error in a change, were: density 3% low and 4% (32 cases, and 1 with no value); Young's modulus 14% low and 20% (32 cases); index 7% high and 11% (18 cases); dielectric constant κ 4% high and 24% (8 cases, and 2 with no value); Tauc gap 22% low and 29% (27 cases). Over amorphous materials of all sorts, they were 1% high and 2% for 50 bond lengths, and 1% high and 13% for 53 coordination numbers. Between like materials the Tauc gap did no better than predicting no change. There were too few cases to judge dielectric constant κ. No formation energy or thermal conductivity was compared.", "properties": {"density": {"bar": "met", "least_change_taken_as_resolved": "10%"}, "Young's modulus": {"bar": "missed, with an error in a change of 20%, against a bar of 13% and 44% for predicting no change", "least_change_taken_as_resolved": "22%"}, "refractive index": {"bar": "missed, with an error in a change of 11%, against a bar of 3.5% and 22% for predicting no change", "least_change_taken_as_resolved": "13%"}, "mean bond length": {"bar": "missed, with an error in a change of 2.7% among films, against a bar of 2% and 22% for predicting no change", "least_change_taken_as_resolved": "4%"}, "mean coordination number": {"bar": "missed, with an error in a change of 13% (15% among films), against a bar of 10% and 69% for predicting no change", "least_change_taken_as_resolved": "17%"}}, "failed": {"Tauc gap, between like materials": "an error in a change of 29%, against a bar of 9% and 24% for predicting no change"}}, "atoms_in_the_cell": {"As": 36, "Ge": 24, "Te": 40}, "density_g_per_cm3": 5.199, "youngs_modulus_gpa": 26.301, "mean_coordination": 2.84, "mean_bond_length_angstrom": 2.575, "formation_energy_ev_per_atom": 0.08, "bulk_modulus_gpa": 19.934, "shear_modulus_gpa": 10.273, "failures": [], "structure_from_the_learned_potential": {"cubic_cell_side_angstrom": 14.439, "positions_angstrom": {"As": [[13.767, 1.833, 14.128], [14.29, 7.321, 3.866], [9.219, 3.62, 7.304], [13.23, 2.65, 10.556], [4.386, 7.753, 0.386], [13.193, 4.424, 6.917], [4.79, 1.491, 0.561], [0.224, 3.34, 8.639], [12.872, 11.119, 8.843], [0.138, 3.506, 12.459], [10.796, 9.786, 11.165], [1.879, 13.018, 0.49], [10.58, 9.532, 13.651], [11.905, 12.426, 5.646], [1.064, 11.862, 10.278], [1.598, 6.732, 5.535], [3.458, 6.604, 12.804], [4.15, 13.675, 8.995], [8.789, 8.296, 11.04], [11.213, 4.602, 8.378], [10.911, 10.823, 7.291], [13.306, 8.845, 5.549], [7.645, 13.252, 7.391], [6.305, 1.37, 13.07], [2.0, 0.607, 11.61], [3.399, 2.491, 7.837], [13.656, 12.969, 11.566], [0.277, 13.912, 3.866], [3.166, 3.348, 0.078], [3.205, 12.858, 11.166], [2.098, 0.19, 2.327], [0.522, 11.392, 3.488], [11.066, 7.043, 8.094], [2.561, 2.988, 12.101], [12.637, 10.681, 4.021], [5.068, 4.246, 10.65]], "Ge": [[9.361, 11.776, 10.827], [1.247, 2.222, 1.184], [3.66, 4.768, 8.725], [0.43, 14.208, 13.338], [7.558, 14.198, 0.394], [7.106, 3.496, 9.232], [9.576, 6.141, 0.301], [3.885, 13.924, 13.75], [13.947, 12.362, 7.032], [2.406, 4.727, 4.36], [14.324, 0.498, 10.278], [10.389, 1.679, 6.288], [9.894, 6.422, 12.252], [10.459, 11.853, 0.025], [13.171, 6.668, 14.048], [8.484, 2.59, 2.895], [8.091, 2.94, 13.637], [7.607, 9.473, 1.659], [4.402, 11.804, 7.353], [4.168, 11.43, 2.116], [1.453, 11.492, 5.772], [9.737, 12.613, 8.494], [6.504, 13.435, 9.549], [5.893, 4.677, 5.663]], "Te": [[12.418, 6.428, 11.566], [8.471, 5.182, 5.33], [5.673, 12.144, 14.393], [4.784, 4.816, 3.306], [8.529, 7.28, 8.625], [2.253, 8.285, 3.547], [0.375, 4.06, 2.816], [12.979, 9.201, 0.232], [0.686, 0.066, 7.864], [9.542, 7.832, 2.27], [12.454, 0.076, 2.674], [6.673, 8.657, 13.796], [3.456, 8.338, 10.818], [11.211, 0.314, 8.402], [2.003, 2.546, 5.649], [7.834, 1.129, 10.311], [6.826, 11.28, 10.972], [4.762, 6.501, 7.12], [1.261, 6.245, 0.059], [9.777, 13.625, 12.657], [2.715, 9.854, 7.444], [7.31, 4.916, 0.641], [11.764, 4.888, 0.98], [11.054, 7.412, 5.488], [0.681, 9.455, 11.338], [6.291, 0.937, 2.782], [5.833, 2.31, 6.883], [8.898, 11.782, 2.092], [2.773, 9.804, 0.393], [9.892, 1.715, 0.686], [14.08, 8.798, 8.738], [9.248, 3.982, 11.488], [12.871, 12.5, 0.799], [5.93, 6.643, 11.073], [6.774, 10.877, 6.879], [3.43, 13.162, 5.349], [12.505, 2.597, 5.128], [1.291, 5.622, 9.484], [5.724, 9.579, 3.383], [9.057, 0.391, 4.494]]}}, "structure_relaxed_by_dft": {"cubic_cell_side_angstrom": 14.5, "positions_angstrom": {"As": [[13.786, 1.822, 14.153], [14.37, 7.361, 3.804], [9.32, 3.685, 7.408], [13.206, 2.608, 10.553], [4.63, 7.991, 0.258], [13.334, 4.402, 6.966], [4.775, 1.576, 0.472], [0.254, 3.287, 8.71], [12.894, 11.276, 8.933], [0.077, 3.48, 12.458], [10.857, 9.822, 11.262], [1.92, 13.14, 0.669], [10.673, 9.557, 13.748], [11.86, 12.413, 5.683], [1.138, 11.963, 10.266], [1.62, 6.815, 5.496], [3.856, 6.762, 12.712], [4.159, 13.735, 9.01], [8.873, 8.312, 11.083], [11.343, 4.659, 8.431], [10.984, 10.792, 7.378], [13.428, 8.939, 5.481], [7.671, 13.153, 7.37], [6.363, 1.387, 13.089], [1.945, 0.572, 11.718], [3.414, 2.465, 7.905], [13.754, 12.899, 11.638], [0.209, 14.0, 3.937], [3.008, 3.52, 14.459], [3.267, 13.004, 11.241], [2.064, 0.32, 2.406], [0.43, 11.508, 3.419], [11.257, 7.108, 8.092], [2.494, 2.958, 12.057], [12.608, 10.738, 3.964], [5.077, 4.205, 10.764]], "Ge": [[9.39, 11.806, 10.919], [1.187, 2.302, 1.166], [3.695, 4.743, 8.8], [0.393, 14.19, 13.483], [7.576, 14.309, 0.391], [7.092, 3.56, 9.265], [9.551, 6.187, 0.303], [3.866, 14.034, 13.878], [13.945, 12.389, 7.019], [2.382, 4.721, 4.402], [14.335, 0.439, 10.342], [10.424, 1.73, 6.367], [9.974, 6.43, 12.317], [10.498, 11.896, 0.065], [13.255, 6.566, 14.237], [8.191, 2.643, 2.947], [8.069, 3.023, 13.715], [7.769, 9.526, 1.719], [4.347, 11.796, 7.426], [4.188, 11.479, 2.107], [1.378, 11.501, 5.73], [9.758, 12.595, 8.543], [6.542, 13.523, 9.534], [5.952, 4.648, 5.664]], "Te": [[12.509, 6.447, 11.711], [8.562, 5.114, 5.337], [5.71, 12.251, 14.475], [4.777, 4.807, 3.323], [8.71, 7.371, 8.635], [2.31, 8.252, 3.426], [0.344, 4.13, 2.839], [13.116, 9.198, 0.181], [0.799, 14.406, 7.978], [9.651, 7.809, 2.337], [12.422, 0.039, 2.776], [6.984, 8.886, 13.79], [3.485, 8.426, 10.722], [11.238, 0.259, 8.425], [1.976, 2.534, 5.725], [7.861, 1.153, 10.234], [6.824, 11.436, 11.071], [4.817, 6.448, 7.171], [1.326, 6.108, 14.317], [9.919, 13.656, 12.714], [2.64, 9.862, 7.441], [7.203, 5.05, 0.564], [11.66, 4.705, 0.906], [11.256, 7.435, 5.481], [0.911, 9.561, 11.503], [6.1, 0.817, 2.679], [5.829, 2.304, 6.939], [8.884, 11.904, 2.138], [2.91, 9.912, 0.163], [9.836, 1.899, 0.836], [13.985, 8.91, 9.119], [9.308, 3.981, 11.586], [12.904, 12.586, 0.854], [6.059, 6.603, 11.1], [6.698, 10.768, 7.063], [3.432, 13.093, 5.331], [12.562, 2.626, 5.195], [1.294, 5.6, 9.467], [5.773, 9.588, 3.329], [8.924, 0.556, 4.614]]}}, "run_times": ["melt and quench on a learned NEP in LAMMPS, and an anneal on PET-MAD-S 1.6, 6 runs (100 atoms): 1,053 to 1,197 s each on 4 vCPUs (AMD EPYC).", "r²SCAN+rVV10 relaxation in VASP, 6 runs (100 atoms): 301 to 1,341 s each on 16 vCPUs (AMD EPYC, Intel Xeon).", "r²SCAN response to a field in VASP, with no result, 3 runs: 118 to 7,532 s each on 16 vCPUs (AMD EPYC).", "r²SCAN+rVV10 elastic constants in VASP, 6 runs (100 atoms): 879 to 1,145 s each on 16 vCPUs (AMD EPYC, Intel Xeon).", "HSE06 levels in VASP, 4 runs (100 atoms): 180 to 275 s each on 16 vCPUs (AMD EPYC, Intel Xeon).", "r²SCAN optical spectrum in VASP, 4 runs (100 atoms): 399 to 803 s each on 16 vCPUs (AMD EPYC, Intel Xeon).", "r²SCAN response to a field in VASP (100 atoms): 1,895 s on 16 vCPUs (Intel Xeon).", "r²SCAN+rVV10 force constants in VASP (100 atoms): 455 s on 16 vCPUs (AMD EPYC)."]}